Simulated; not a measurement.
{"formula": "RbAuBrCl2", "space_group": "C2/m", "property": "effective masses", "method": {"name": "r²SCAN+rVV10 without spin–orbit coupling or phonons, as the bare bands' conductivity masses, averaged over each edge's carriers at 300 K", "program": "The DFT code and BoltzTraP2 26.3.1", "known_error": "We have no test on the edges of a gap that may lie between d levels, whose masses depend strongly on the functional."}, "notes": ["A carrier's mass is the harmonic mean over directions.", "The distance to the next band is the least at one k-point, among the states within 0.1 eV of the edge.", "Values are capped at 50 mₑ. A heavier mass is only rough, and the interpolation's noise can make it far too light.", "Coordinates of k are in the reciprocal axes of the conventional cell."], "caution": "Some of these results are doubtful; see the notes after them.", "structure": {"cell": {"a": 12.318, "b": 7.006, "c": 7.819, "beta": 117.89}, "sites": [["Rb", "4i", 0.2274, 0, 0.7112], ["Au", "2a", 0, 0, 0], ["Au", "2d", 0, 0.5, 0.5], ["Br", "4i", 0.223, 0, 0.1486], ["Cl", "8j", 0.0335, 0.2647, 0.3179]], "relaxed_in": "r²SCAN+rVV10", "starting_structure": "a calculated one, made by putting other elements into a structure from the Materials Project or the Crystallography Open Database and relaxing it with the learned potential PET-OMat"}, "values": {"electron_mass_mₑ": 0.3, "electron_masses_by_direction_mₑ": {"along c": 0.14, "along b": 0.37, "normal to the bc plane": "over 50"}, "electron_density_of_states_mass_mₑ": 1.4, "effective_density_of_conduction_states_at_300_K_per_cm3": 4e+19, "conduction_bottom_at": "near k = (0, 0.5, 0)", "distance_to_the_next_conduction_band_eV": 3.23, "hole_mass_mₑ": 0.52, "hole_masses_by_direction_mₑ": {"along b": 0.32, "at 13° from c": 0.51, "at 13° from the normal to the bc plane": 1.5}, "hole_density_of_states_mass_mₑ": 1.2, "effective_density_of_valence_states_at_300_K_per_cm3": 3.2e+19, "valence_top_at": "near k = (0.45, 0, −0.39)", "distance_to_the_next_valence_band_eV": 0.45}, "ground_state": {"method": "r²SCAN+rVV10", "program": "dft", "energy_above_hull_meV_per_atom": 10, "magnetic_order": "none"}, "notes_on_the_results": {"notes": ["Electrons, whose edge lies at a point near k = (0, 0.5, 0): 0.14 mₑ along c, 0.37 along b and 790 normal to the bc plane, with a harmonic mean of 0.30. Their density-of-states mass, with all bands and valleys, is 1.37 mₑ. At the edge's own wavevector, the next band lies 3.56 eV higher. Among the states within 0.1 eV of the edge, that vertical distance falls to about 3.23 eV.", "The gap of these bands, 0.66 eV, is well under HSE06's with spin–orbit coupling, 1.13, so a light band's mass is probably too light.", "The remaining notes are on the crystal's structure and ground state.", "In our tests on compounds of Rh, Ir, Pd, Pt or Au with oxygen or a halogen, so narrow a gap in r²SCAN+rVV10 was typically 45 to 65% narrower than HSE06's, which may itself be too wide."]}, "run_times": {"this_property": ["r²SCAN+rVV10 single point with band energies, 6 runs (10 atoms, 100 k-points): from 8 s (bands at 55 k-points) to 21 s (bands at 320 k-points) on 16 vCPUs, summing to 79 s.", "r²SCAN+rVV10 single point with band energies (10 atoms, 100 k-points, bands at 2 k-points): 26 s on 4 vCPUs (Intel Xeon).", "BoltzTraP2, band interpolation and Boltzmann transport (10 atoms, 2 bands, 710 irreducible k-points): 22 s on 4 vCPUs (AMD EPYC).", "Together these used 24 vCPU-minutes."]}}